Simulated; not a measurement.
{"film": "amorphous In–Zn oxide (In:Zn = 1:3)", "defect": "an oxygen vacancy", "method": "Plane-wave PAW DFT in VASP 6.6.1, with the potentials In_d, Ga_d_GW, Zn, O and H, at 450 eV, in a periodic amorphous cell of about 72 metal atoms, made self-consistent at the one k-point (¼, ¼, ¼). Each run begins with a rough one in PBEsol, which in a charged cell gives a BRMIX warning, as it starts from neutral atoms. Every run is a single point at a structure that r²SCAN relaxed in our DFT code, in a cell that a learned potential had quenched. A defect's structure is a minimum from a search about one site. It needn't be the lowest there, nor its charge the stable one. The cell has one defect for about 100 O, and a uniform background cancels any charge. Its O are matched to the perfect film's by the least movement, which also names any vacant site, and a distance from the defect is from the nearest of that site and its H. r²SCAN and LAK are meta-GGAs, and HSE06 is a screened hybrid. A quadrupole coupling, as NMR sees it, is C_Q = eQV_zz/h, where V_zz is the largest principal value in size of the electric field gradient at the nucleus, with the atoms at rest and no spin. η is that tensor's asymmetry, from 0 to 1, and near 1 the sign of C_Q means little. Q is 2.85783 for ²H, −25.58 for ¹⁷O, 772 for ¹¹⁵In, 107 for ⁷¹Ga and 122 for ⁶⁷Zn, in mb (Pyykkö, Mol. Phys. 116, 1328, 2018), the last good to 8%. The cores are frozen, so their polarisation is left out. The atoms described are any H, any hydroxyl's O, the nearest metal to any H on metal and, where electrons are trapped, the nearby metal or pair of metals whose spheres gain most s electrons in r²SCAN. Beside an H, those must also match the metals that hold the electrons in our DFT code. If that leaves no O or no metal, the most changed one is added, which is that within 4 Å whose 1s level the defect moves most, up or down. In, Ga and Zn count as bonded to O within 2.65, 2.35 and 2.5 Å, and to H within 2.45, 2.2 and 2.25, and H to O within 1.3.", "film's_making": "The film is modelled by 7 cubic, periodic and stoichiometric cells of 153 atoms, with no surface and no hydrogen of their own. A learned potential cooled each from a melt, at 30 K/ps from 1,900 to 700 K, at no pressure. Most compositions were cooled more slowly, but those like this one then tend to crystallise. 3 more of this film's cells were dropped for beginning to crystallise. r²SCAN relaxed the cells to zero pressure, though a cube keeps a shear stress of about 1 GPa, and aged them: it put a vacancy (neutral, and +2) or a proton at each O, or a hydride beside each metal atom, relaxed, undid that and relaxed again, and kept any form that was over 0.04 eV lower with no O–O or metal–metal bond. A wider search can still find lower ones. A sputtered or ALD film isn't made so, and its structure may differ.", "known_errors": "Against PySCF's r²SCAN with all electrons in 11 small molecules, the gradients at In, Ga and Zn were on average 10 to 12% too small with the usual potentials, and 2 to 4% with semicore ones, which free the next s and p shells. With either they were about 4% too small at O, and 3% too large at H. In four cells of amorphous InGaZnO₄, semicore potentials raised In's by 10%, Ga's by 9% and Zn's by 4%. No value here is corrected for that. In five defects' cells with the usual potentials, a cutoff of 600 eV or four k-points moved an element's in r²SCAN by under 1% on average. No larger cell was tried, and no second code has repeated a film.", "lab_check": "Against seven measured couplings of Zn, Ga and O in crystalline oxides and hydroxides, r²SCAN's median miss was 20%, which misses our bar of 15%, LAK's 20% and HSE06's 18%. r²SCAN's were 20 to 26% too small at three Ga, 43% at the one Zn, and up to 17% too large at three O. With semicore potentials, which we tried afterwards, its median miss was 18%. We found none at In or H, or in a film.", "series": "Quadrupole couplings: oxygen vacancies in amorphous In–Zn oxide (In:Zn = 1:3)", "cell": {"name": "cell 6, site 104", "atoms_with_no_defect": "In18 Zn54 O81", "side_Å": 12.46, "film's_density_g/cm³": 6.03}, "charge": "+2", "metals_about_the_vacant_site_in_the_perfect_film": "Zn4", "atoms_within_4_Å_of_the_defect_or_described_below,_by_their_numbers_in_this_cell,_xyz_in_Å": "the vacant site: 0.00 0.00 0.00; Zn 44: -0.87 -0.97 -0.77; O 102: 1.01 -0.62 -1.44; Zn 49: 0.53 1.56 0.91; O 101: -2.28 0.14 -0.02; O 106: 2.40 0.90 0.77; O 84: -0.03 -2.69 0.35; O 125: -0.29 2.69 -0.40; Zn 62: -0.69 -1.83 1.99; Zn 71: 2.59 0.72 -1.18; Zn 33: 1.60 -2.39 -0.94; O 116: 0.21 1.29 2.76; Zn 55: -0.04 2.28 -2.48; In 2: -2.37 2.43 -0.24; O 80: -2.02 -0.62 2.74; O 139: -1.80 -2.40 -1.74; Zn 18: 0.98 -0.66 -3.42; O 105: 0.98 -1.86 2.95; O 98: 1.90 2.06 -2.38; Zn 41: -3.42 -0.75 1.34; Zn 63: 3.48 -0.93 1.36; O 128: 2.84 -2.60 0.57; In 10: 1.64 -0.01 3.62; O 100: -0.28 0.84 -3.90", "about_this_form": ["The film doesn't go back once this defect is undone, so its changes include a lasting rearrangement."], "nuclei": [{"nucleus": "¹⁷O of atom 125", "is": "the most changed O within 4 Å", "neighbours_(and_how_many_O_each_metal_has)": "Zn at 1.91 Å (3 O), In at 2.11 Å (6 O), Zn at 2.13 Å (4 O), Zn at 2.18 Å (4 O)", "from_the_defect_Å": 2.73, "in_the_perfect_film": "Zn at 1.88 Å (3 O), Zn at 1.95 Å (4 O), In at 2.10 Å (5 O)", "moved_from_there_Å": 0.41, "in_the_perfect_film_in_r²SCAN": {"C_Q_MHz": 2.87, "η": 0.23}, "C_Q_MHz": {"r²SCAN": -1.77, "LAK": -1.73, "HSE06": -1.77}, "η": {"r²SCAN": 0.81, "LAK": 0.89, "HSE06": 0.7}}, {"nucleus": "⁶⁷Zn of atom 71", "is": "the most changed metal within 4 Å", "neighbours": "O at 1.93, 1.97, 2.06 and 2.09 Å; nearest metal Zn at 3.01 Å", "from_the_defect_Å": 2.94, "in_the_perfect_film": "O at 1.93, 1.94, 1.95 and 2.02 Å; nearest metal Zn at 2.74 Å", "moved_from_there_Å": 0.88, "in_the_perfect_film_in_r²SCAN": {"C_Q_MHz": 13.2, "η": 0.81}, "C_Q_MHz": {"r²SCAN": 22.0, "LAK": 22.5, "HSE06": 22.0}, "η": {"r²SCAN": 0.65, "LAK": 0.64, "HSE06": 0.65}}], "other_atoms_within_4_Å": {"columns": "the atom (and its neighbours), its distance from the defect in Å, C_Q in MHz in the perfect film in r²SCAN, the same here in r²SCAN, LAK and HSE06, and η here in r²SCAN", "rows": ["Zn 44 (4 O) 1.51 18.3 27.2 27.9 27.7 0.32", "O 102 (Zn4) 1.87 1.09 -2.37 -2.40 -2.39 0.18", "Zn 49 (3 O) 1.88 55.0 46.2 47.2 47.0 0.45", "O 101 (InZn3) 2.28 2.13 3.55 -3.43 3.67 0.98", "O 106 (InZn3, was In2Zn2) 2.68 2.59 -3.00 -2.91 -3.10 0.44", "O 84 (Zn5, was Zn4) 2.71 -2.61 -3.05 -2.98 -3.10 0.68", "Zn 62 (4 O) 2.79 14.5 25.3 25.8 26.0 0.46", "Zn 33 (4 O) 3.03 25.9 25.5 26.1 25.9 0.23", "O 116 (In3Zn) 3.05 3.03 3.17 3.02 3.28 0.62", "Zn 55 (4 O) 3.37 22.1 17.3 17.7 17.5 0.56", "In 2 (6 O, was 5 O) 3.40 147 -219 -218 -231 0.55", "O 80 (InZn3) 3.46 -2.83 -3.66 -3.51 -3.82 0.36", "O 139 (InZn3) 3.47 3.08 1.56 1.49 1.65 0.60", "Zn 18 (4 O) 3.62 24.1 -7.9 -8.1 -8.2 0.60", "O 105 (InZn2, was InZn3) 3.62 -3.82 -3.59 -3.26 -3.86 0.92", "O 98 (In2Zn2, was InZn2) 3.68 2.31 -1.34 -1.23 -1.41 0.89", "Zn 41 (4 O) 3.75 10.4 -13.8 -14.1 -14.4 0.54", "Zn 63 (4 O, was 5 O) 3.85 -25.3 -22.5 -22.9 -23.3 0.52", "O 128 (Zn4) 3.89 -1.47 1.24 1.28 1.22 0.53", "In 10 (5 O) 3.97 119 125 123 131 0.50", "O 100 (Zn4) 4.00 2.30 -2.94 -2.86 -3.04 0.88"]}, "run_times": ["r²SCAN ground state, with core levels and field gradients, in VASP, 2 runs (152 to 153 atoms): 536 to 602 s each on 16 vCPUs (AMD EPYC, Intel Xeon).", "LAK ground state, with core levels and field gradients, in VASP (152 atoms): 591 s on 16 vCPUs (Intel Xeon).", "HSE06 ground state, with core levels and field gradients, in VASP (152 atoms): 2,204 s on 16 vCPUs (AMD EPYC)."]}